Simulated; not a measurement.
{"formula": "RaFe2(P2O7)2", "space_group": "P-1", "property": "effective masses", "method": {"name": "r²SCAN+U without spin–orbit coupling or phonons, as the bare bands' conductivity masses, averaged over each edge's carriers at 300 K", "program": "The DFT code and BoltzTraP2 26.3.1"}, "notes": ["A carrier's mass is the harmonic mean over directions.", "The distance to the next band is the least at one k-point, among the states within 0.1 eV of the edge.", "The moments are held in their order, which a real crystal may have lost at 300 K. Another order, even of nearly the same energy, can halve or double a heavy mass.", "Values are capped at 50 mₑ. A heavier mass is only rough, and the interpolation's noise can make it far too light.", "These masses can depend strongly on the U, and with the same U two codes differed by a quarter in one of our tests. Real carriers in such a crystal may hop as small polarons, which are left out.", "The remaining notes are on the crystal's structure and ground state.", "Nearly all the compounds of Ra from which the hull is built are copies of like elements' compounds, so a missing competing phase is likelier than usual.", "In our tests on oxides, the gap in r²SCAN with a U missed measured ones by 0.5 eV on average, and was about as often too wide as too narrow.", "r²SCAN+U can choose the wrong magnetic order, or give one to a crystal that really has none."], "caution": "Some of these results are doubtful; see the notes after them.", "values": {"electron_mass_mₑ": "over 50", "electron_masses_by_direction_mₑ": {"at 25° from [111]": "over 50", "at 17° from [10−1]": "over 50", "at 11° from [1−11]": "over 50"}, "electron_density_of_states_mass_mₑ": 20, "effective_density_of_conduction_states_at_300_K_per_cm3": 2.2e+21, "distance_to_the_next_conduction_band_of_its_spin_eV": 0.05, "hole_mass_mₑ": 11, "hole_masses_by_direction_mₑ": {"at 13° from [1−10]": 7.3, "at 13° from [111]": 14, "at 12° from [11−1]": 14}, "hole_density_of_states_mass_mₑ": 10, "effective_density_of_valence_states_at_300_K_per_cm3": 7.9e+20, "distance_to_the_next_valence_band_of_its_spin_eV": 0.0}, "structure": {"cell": {"a": 6.221, "b": 6.297, "c": 7.961, "alpha": 96.61, "beta": 100.83, "gamma": 105.55}, "sites": [["Ra", "1a", 0, 0, 0], ["Fe", "2i", 0.376, 0.6909, 0.2307], ["P", "2i", 0.1852, 0.4687, 0.8088], ["P", "2i", 0.4842, 0.2453, 0.3355], ["O", "2i", 0.0616, 0.6717, 0.2637], ["O", "2i", 0.219, 0.6408, 0.9698], ["O", "2i", 0.2599, 0.6073, 0.6618], ["O", "2i", 0.3196, 0.3619, 0.2447], ["O", "2i", 0.3317, 0.3111, 0.8397], ["O", "2i", 0.4352, 0.0185, 0.2215], ["O", "2i", 0.4748, 0.2343, 0.5211]], "relaxed_in": "r²SCAN+U (U = 2.5 eV on Fe)", "starting_structure": "a guess, made by putting other elements into another crystal's structure, with its cell estimated from like compounds, by learned potentials and a fit to DFT's volumes"}, "ground_state": {"method": "r²SCAN+U", "program": "dft", "energy_above_hull_meV_per_atom": 0, "magnetic_order": "antiferromagnetic"}, "notes_on_the_results": {"notes": ["Electrons: 89 mₑ at 25° from [111], 150 at 17° from [10−1] and 1700 at 11° from [1−11], with a harmonic mean of 160. Their density-of-states mass, with all bands and valleys, is 19.7 mₑ. At the edge's own wavevector, the next band of its spin lies 0.07 eV higher. Among the states within 0.1 eV of the edge, that vertical distance falls to about 0.05 eV.", "The magnetic cell is twice as large as the crystal's primitive cell. That folds the bands, so the next band can be the same one, brought from another wavevector."], "on_the_method": {"known_error": "We have no test on magnets or on bands as narrow as its electrons' and holes', whose masses depend strongly on the functional and the U, and whose real carriers often hop as small polarons."}}, "run_times": {"this_property": ["r²SCAN+U single point with band energies, 6 runs (42 atoms, 60 k-points, spin-polarised): from 92 s (bands at 1 k-point) to 11 min (bands at 320 k-points) on 16 vCPUs, summing to 39 min.", "BoltzTraP2, band interpolation and Boltzmann transport (42 atoms, 28 bands, 378 irreducible k-points): 10 s on 4 vCPUs (Intel Xeon).", "Together these used 10 vCPU-hours."]}}